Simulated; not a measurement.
{"formula": "Cs2AgLuF6", "space_group": "Fm-3m", "property": "relaxed structure and formation energy", "method": {"name": "r²SCAN", "program": "dft", "known_error": "On oxides and halides in our tests, it missed measured formation enthalpies by 0.07 eV per atom and volumes by 1% on average. Its competing phases and elements may have used any of our builds. Put on one zero, their energies agreed within 0.13 meV per atom in nine of ten, but about one magnetic run in fifty ended in another state."}, "notes": ["A learned potential took the relaxation's first steps, and DFT finished it. No distortion of lower symmetry was looked for, except any that an order of spins or orbitals brings, so the crystal may be unstable against one.", "The hull is built from a list of measured and predicted phases of these elements, in the same method. Most of those were relaxed by a learned potential and then loosely by DFT, which in a few left the potential's cell as it was.", "In our tests the cohesive energies of 22 transition metals missed by 0.4 eV per atom on average, and a compound carries its elements' errors in proportion.", "The formation energy is relative to bcc Cs, fcc Ag, hcp Lu (ferromagnetic in r²SCAN, unlike the real metal; the moments lower that metal by about 25 meV per Lu atom) and F₂ molecules.", "Our list of phases has no other structure of this formula, so none was compared.", "r²SCAN puts Cu's and Ag's filled d levels too high, so such a compound's gap is typically 1 to 2 eV too narrow, and can close."], "structure": {"cell": {"a": 9.154}, "sites": [["Cs", "8c", 0.25, 0.25, 0.25], ["Ag", "4a", 0, 0, 0], ["Lu", "4b", 0.5, 0.5, 0.5], ["F", "24e", 0.2676, 0, 0]], "relaxed_in": "r²SCAN", "before_relaxation": {"source": "a guess, made by putting other elements into another crystal's structure, and relaxing or resizing it with learned potentials", "space_group": "Fm-3m", "cell": {"a": 9.148}, "sites": [["Cs", "8c", 0.25, 0.25, 0.25], ["Ag", "4a", 0, 0, 0], ["Lu", "4b", 0.5, 0.5, 0.5], ["F", "24e", 0.2677, 0, 0]]}}, "values": {"formation_energy_eV_per_atom": -3.206, "energy_above_hull_meV_per_atom": 0, "cohesive_energy_eV_per_atom": 4.59, "band_gap_eV": 3.82, "gap_is_direct": false, "least_direct_gap_eV": 4.08, "density_g_per_cm3": 5.74, "volume_Å3_per_atom": 19.18, "magnetic_order": "none", "dimensions_of_bonding": 3, "is_polar": false, "nearest_neighbours_Å": {"Lu–F": 2.13, "Ag–F": 2.45, "Cs–F": 3.24}, "neighbours": {"Cs": "12 F at 3.24 Å [CsF₁₂ cuboctahedron]", "Ag": "6 F at 2.45 Å [AgF₆ octahedron]", "Lu": "6 F at 2.13 Å [LuF₆ octahedron]", "F": "1 Lu at 2.13 Å, 1 Ag at 2.45 Å and 4 Cs at 3.24 Å"}, "shortest_distances_of_other_pairs_Å": {"Cs–Ag": 3.96, "Cs–Lu": 3.96}, "lowest_mixture_of_other_formulas": [{"formula": "Cs2LuF5", "space_group": "C2/m", "share_of_atoms": 0.711, "formation_energy_eV_per_atom": -3.705, "structure_is_by_analogy": true}, {"formula": "Ag5F4", "space_group": "C2/m", "share_of_atoms": 0.15, "formation_energy_eV_per_atom": -1.064, "structure_is_from": "our own calculations"}, {"formula": "CsAgF3", "space_group": "I4/mcm", "share_of_atoms": 0.083, "formation_energy_eV_per_atom": -2.085, "structure_is_from": "the Materials Project"}, {"formula": "CsLu2F7", "space_group": "Cmmm", "share_of_atoms": 0.056, "formation_energy_eV_per_atom": -4.143, "structure_is_by_analogy": true}], "energy_above_that_mixture_meV_per_atom": -8}, "notes_on_the_results": {"notes": ["Through its 6 F, Ag shares corners with 6 Lu. Through its 6 F, Lu shares corners with 6 Ag. That count leaves out Cs.", "The relaxed crystal is itself among the listed phases, one built by analogy with a form of Cs₂AgYF₆.", "No moments survive from a start with parallel spins.", "The band gap is indirect, from L to Γ. The least direct gap lies at Γ."]}, "run_times": {"relaxation_and_ground_state": ["The learned potential PET-MAD, first guess at the structure, which DFT may not use (10 atoms): 9 s on 4 vCPUs (AMD EPYC).", "r²SCAN single point, 2 runs (10 atoms): 7 s (6×6×6 k-mesh) and 15 s (4×4×4 k-mesh, spin-polarised) on 4 vCPUs (Intel Xeon).", "r²SCAN relaxation (10 atoms, 4×4×4 k-mesh, 4 steps): 11 s on 4 vCPUs (Intel Xeon).", "r²SCAN single point with band energies, 2 runs (10 atoms, 4×4×4 k-mesh): 11 s (bands at 12 k-points) and 13 s (bands at 32 k-points) on 4 vCPUs (Intel Xeon).", "Together these used 4.4 vCPU-minutes."]}}